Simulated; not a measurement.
{"material": "amorphous Si₈₄Al₁₀B₆ oxide", "nominal_atomic_percent": {"Al": 3.42, "B": 2.05, "O": 65.75, "Si": 28.77}, "how_its_cells_were_made": "The learned potential PET-MAD-S 1.6 cooled 6 melts of about 101 atoms (starting temperature 4300 to 4500 K) at 120 K/ps, with its pressure corrected to DFT's, to 45% of their starting temperature, and then to 300 K in a few ps. VASP, in r²SCAN+rVV10 without spin, then relaxed each glass's atoms and volume at 0 K. Springs kept the hot anions from pairing. So fast a quench leaves more disorder than a real glass has, and the composition may really crystallise or unmix.", "cells": 6, "density": {"method": "The volume that VASP's r²SCAN+rVV10 gave after the learned potential's quench.", "known_error": "It was 4% from the measured density (root mean square) in 45 oxide glasses and dense films.", "g_per_cm3": 2.24}, "thermal_conductivity": {"method": "Calculated by the harmonic theory of Allen and Feldman, in r²SCAN+rVV10 without spin, by our plane-wave PAW DFT code. That relaxed each cell's atoms again at its volume, to 0.003 eV/Å, and found its force constants by perturbation theory, at 500 eV and Γ. They were interpolated to 4×4×4 wavevectors, with the long-ranged forces of the Born charges. A mode's diffusivity sums its couplings to the others by the heat flux, and we gave that sum's delta function a Gaussian's standard deviation of 1.5 to 1.6 meV, which is four spacings of the lower half of the modes. The modes have Bose–Einstein statistics, and the structure is frozen at every temperature. Anharmonicity, the long free paths of sound waves, any electrons' heat and a film's interfaces are left out.", "known_error": "It usually reads low, and it failed its check on films. For about 55 bulk oxide glasses at room temperature, it gave a median 0.8 of the measured value, and 0.65 to 1.1 for eight in ten. About a quarter of those were measured as diffusivities, which we multiplied by our own heat capacities. For 19 oxide and nitride films the median was 0.8 too, but that range was 0.5 to 1.6, and it predicted the changes between one laboratory's films no better than assuming none. In–Zn and In–Ga–Zn oxides read 0.45 to 0.75, and no oxide of Hf or Zr could be checked. Other temperatures are nearly unchecked, and the cold values can be much lower still, as Si₃N₄'s was at 100 K.", "numerical_tests": "In tests on three to fourteen oxide cells each, other k-points, a higher cutoff or HSE06 moved the value at 300 K by under 2%. Twice the atoms moved Al₂O₃'s by 2%, and SiO₂'s by −1 ± 8%. VASP's force constants, with our own sum, agreed within 3% in two cells.", "at_300_k_w_per_m_k": 0.956, "its_standard_error_over_the_cells": 0.03, "by_cell_at_300_k_w_per_m_k": {"1": 1.05, "2": 0.919, "3": 1.0, "4": 0.849, "5": 0.921, "6": 0.993}, "thermal_diffusivity_at_300_k_mm2_per_s": 0.573, "by_temperature_w_per_m_k": {"100 K": 0.48, "150 K": 0.665, "200 K": 0.794, "250 K": 0.887, "300 K": 0.956, "400 K": 1.05, "500 K": 1.11, "600 K": 1.15}}, "minimum_thermal_conductivity": {"method": "Cahill and Pohl's formula, for comparison, with the speeds of sound from Voigt's averages of VASP's r²SCAN+rVV10 elastic constants. For those a learned potential proposed how the ions follow a strain.", "known_error": "For about 75 oxides and nitrides, the value at 300 K was a median 1.0 times the measured one, and 0.7 to 1.6 for eight in ten. Such cells' Young's moduli average about a fifth under the measured ones, so the speeds are probably a tenth low.", "longitudinal_and_transverse_speeds_km_per_s": [5.86, 3.5], "at_300_k_w_per_m_k": 1.0, "at_high_temperature_w_per_m_k": 1.2}, "thermodynamics": {"method": "Our harmonic sums over the same r²SCAN+rVV10 modes of our DFT code, at constant volume.", "known_error": "They weren't checked against measurements. They leave out anharmonicity, expansion, the glass transition and the configurational entropy.", "heat_capacity_j_per_g_k": {"100 K": 0.266, "150 K": 0.419, "200 K": 0.547, "250 K": 0.655, "300 K": 0.747, "400 K": 0.887, "500 K": 0.984, "600 K": 1.05}, "vibrational_entropy_at_300_k_j_per_k_and_mole_of_atoms": 14.1, "zero_point_energy_mev_per_atom": 105.0}, "vibrations": {"method": "Our sums over the same harmonic r²SCAN+rVV10 modes and Allen–Feldman diffusivities of our DFT code, with the cells pooled. A participation ratio is 1 where all atoms share a mode's energy equally.", "known_error": "They weren't checked against measurements. In four cells of various glasses, VASP's wavenumbers agreed within about 5 cm⁻¹ (root mean square). So small a cell describes the lowest band poorly, and overstates a localised mode's participation ratio.", "columns": ["per cent of the modes", "their mean diffusivity in mm²/s", "per cent of the conductivity at 300 K", "their mean participation ratio at Γ", "per cent of the infrared intensity at Γ, by the Born charges of every cell"], "by_wavenumber_per_cm": {"0 to 100": [6.2, 1.003, 18.1, 0.49, 0.0], "100 to 200": [11.2, 0.877, 27.7, 0.51, 0.2], "200 to 300": [11.7, 0.678, 20.9, 0.49, 0.9], "300 to 400": [13.4, 0.473, 15.0, 0.49, 4.2], "400 to 500": [11.5, 0.323, 7.6, 0.45, 10.1], "500 to 600": [5.3, 0.316, 2.9, 0.39, 3.2], "600 to 700": [5.3, 0.385, 2.8, 0.34, 3.7], "700 to 800": [7.4, 0.316, 2.6, 0.29, 5.0], "800 to 900": [6.2, 0.143, 0.8, 0.2, 5.9], "900 to 1000": [2.2, 0.028, 0.0, 0.06, 5.3], "1000 to 1100": [7.8, 0.139, 0.5, 0.17, 36.3], "1100 to 1200": [7.6, 0.26, 0.7, 0.22, 17.1], "1200 to 1300": [3.1, 0.238, 0.2, 0.13, 4.0], "1300 to 1400": [0.4, 0.045, 0.0, 0.03, 1.4], "1400 to 1500": [0.5, 0.065, 0.0, 0.02, 2.2], "1500 to 1600": [0.1, 0.035, 0.0, 0.02, 0.2], "1600 to 1700": [0.1, 0.048, 0.0, 0.02, 0.3]}}, "dielectric_response": {"method": "Perturbation theory in r²SCAN+rVV10 by our DFT code, on a shifted 2×2×2 mesh, with the ions' part from the harmonic modes at Γ. One soft mode can dominate that part in a cell, so these are medians over every cell.", "known_error": "These weren't themselves checked against measurements. In 356 oxide cells both constants were a median 2% above those of a method in VASP, whose static constant erred by about 25% against measured oxides. That one was 1.6 to 1.8 times too high for five of nine films with much La or Zr, and only 0.4 to 0.6 of the four highest measured constants, those of Nb₂O₅, SrTa₂O₆, LaLuO₃ and a bismuth borate.", "electronic_dielectric_constant": 2.18, "static_dielectric_constant": 4.03, "mean_born_charges_e": {"Al": 2.62, "B": 2.17, "O": -1.61, "Si": 3.22}}, "run_times": ["r²SCAN+rVV10 relaxation, perturbation theory with a field and Allen–Feldman sums in our DFT code, 6 runs (97 to 102 atoms): 372 to 461 s each on 16 vCPUs (AMD EPYC)."]}